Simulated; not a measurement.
{"subject": "A step of wet etching: the Si–O bond of SiF₃–OSi(OH)₃, attacked in water by water, helped by NH₃, with 3 further water molecules", "context": "The cluster is a free molecule that stands for one site of SiO₂, with no lattice to hold it. The etchant is met in ammonia and the SC-1 clean. Clusters and etchants are crossed systematically, so this needn't be a workable etch, and one step's rate isn't a film's etch rate.", "cluster_smiles": "O[Si](O)(O)[O:2][Si:1](F)(F)F", "etchant_smiles": "[OH2:3].N", "numbered_atoms": "1 is the centre, 2 leaves it, and 3 or an atom like it attacks. Protons on N, O, S and halogens are free to move, so the names are of the starting forms.", "total_charge": 0, "method": {"search": "A learned potential (OrbMol-v2), with a correction for the solvent that we fitted to DFT, searched at random for the complexes, intermediates and saddles, with protons passing directly or by way of the other molecules. It kept only paths on which the named etchant breaks the named bond, though a water may bind the centre too, and which leave the cluster's other bonds whole. So an attack by another of the molecules, on another bond or on a capping group may be faster. Most of that search ran on a quicker network that we taught to copy the potential, which then refined the lowest. All structures are closed shells, so no path by way of radicals, or of the solid's own electrons and holes, was searched.", "structures_and_vibrations": "B3LYP-D4 in PySCF, in a C-PCM continuum of water with SMD's radii (but at least 2 Å for metals), then converged the lowest candidates, followed each saddle downhill to both its ends by relaxations in short steps, and gave the vibrations, by differences of its forces. Its basis is def2-SVP on H to F, and def2-TZVP on heavier atoms without the main groups' f functions, with diffuse functions on N, chalcogens and halogens. Every structure, vibration and energy here is from DFT or beyond. ", "energies": "Final energies are single points by PySCF, in the def2-TZVPD basis with density fitting, in SMD's continuum of water at 25 °C, with SMD18's radii for Br and I and at least 2 Å for each metal. Elements past Kr have def2's scalar-relativistic core potentials, and there is no other relativity, no spin–orbit coupling and no counterpoise correction. The second continuum is C-PCM, with 1.2 times the van der Waals radii (1.32 Å for H, and at least 2.4 Å for metals) and no surface tensions. The values in a vacuum are on the same structures. There most ions with two or more negative charges don't bind their last electrons, which only the basis holds in. CCSD(T) is a composite estimate of its basis limit in a vacuum, with ωB97M-V's solvation energy added: Hartree–Fock in quadruple zeta, MP2's correlation extrapolated from triple and quadruple zeta (both by PySCF), and Psi4's DLPNO-CCSD(T) less its local MP2 in triple zeta, with its normal cut-offs, but for a tight one on pairs and looser ones on triples. The bases are jun-cc-pV(n+d)Z for H, B to F and Al to Cl, cc-pwCVnZ for the d block, and aug-cc-pwCVnZ less its highest diffuse shell for the heavier p block, with core potentials from Cu on. The d block's outer cores and the heavier p block's d shells are correlated, and other cores are frozen. On 14 small reactions of ours, the local approximation was 0.014 eV (0.6% of their mean size) from canonical CCSD(T) on average, and at most 0.04 eV (3%), and bound every complex a little too weakly.", "charges_and_bond_orders": "Charges, Wiberg's bond orders (both in intrinsic atomic orbitals) and frontier levels are ωB97M-V's in SMD. Atoms are numbered by their lines in that point's own structure, and angles are in degrees.", "free_energies": "A free energy adds to each method's energy the zero-point and thermal terms of a rigid rotor and harmonic oscillator, with Grimme's free-rotor entropy for soft modes, at 1 mol/L. Each state is the lowest arrangement that was found for it, with no symmetry number or entropy of conformers, so values are for one bond. Changes of conformer and of hydrogen bonds, the moves of protons away from an intermediate's centre or within the reactants' and products' complexes, and a metal's uptake of water are all taken to be fast.", "barriers_and_rates": "The barrier is the largest rise in free energy along the path, from the separate reactants, their complex, or any intermediate that is reached before that rise's top. B3LYP-D4, with estimated thermal terms, judges which minima off the path are so reached. But where such a minimum seemed deep enough to raise the barrier, and its way in lay within about 30 kJ/mol of that top, ωB97M-V at 25 °C settles it for all methods. Every method's barrier is along the path that is lowest by ωB97M-V, which needn't be its own lowest. Rates are Eyring's, with no tunnelling or recrossing. The continuum is that of pure water at 25 °C at every temperature, which is a rough stand-in for a hot or concentrated bath, and its own entropy is counted in the energy. Bringing molecules together costs a gas's entropy here, so a barrier from the separate reactants probably grows too fast with temperature, by roughly 15 kJ/mol in 100 K, and these rates give no reliable activation energy."}, "known_errors": "These calculations missed their check against measurements, in every method. On 31 measured rates of molecules in water, ωB97M-V's barriers are 13 kJ/mol (17%) off on average, which is over a hundredfold in rate. It orders 49 of 53 clearly different pairs of molecules' rates rightly, but its differences are about as far off as the measured ones are large. Against 19 etch rates of Si, Ge and their compounds, each taken as one site's barrier, it's 27 kJ/mol (30%) off, and orders only 16 of 21 clear pairs rightly, so it doesn't predict selectivities. Its 22 activation energies are 30 kJ/mol (51%) too low on average. No molecule tested an oxidation, fluoride's attack on Si, or any bond of Si or Ge but Si–O, and nothing tested HfO₂, ZrO₂, a low-k film or any III–V compound but AlN. For Si–O bonds, ωB97M-V's barriers are 13 kJ/mol (19%) too high on average for four methylsiloxanes with H₃O⁺ and OH⁻, but 30 (30%) too low against six etch rates of silica. Water's own path also runs in such a bath, so a barrier above water's doesn't mean that this etchant slows the step. In our own tests, three new searches in place of the one, with an earlier and less thorough way of following them up, moved 102 barriers by 4 kJ/mol (6%) on average, 13 of them by over 10, and by at most 26. Converging and vibrating the structures again in a triple-zeta basis on every atom moved 21 smaller cases' barriers by 1.2 kJ/mol (1.4%) on average, and by at most 4. The forces leave out the grid's response. Adding it, on a finer grid, moved 34 structures' free energies by 0.3 kJ/mol on average (0.4% of a typical barrier), and by at most 3.", "separate_reactants": {"about": "The zero of every level is the cluster alone at 1 mol/L, and the etchant together with its waters at 1 mol/L, each in the continuum.", "cluster": {"centre": "Si6", "centre's_charge": 2.16, "centre's_neighbours": [{"atoms": "Si6–O5", "group": "O(Si), which leaves", "length_ang": 1.58, "bond_order": 0.79, "charge": -1.03, "hydrogen_bonds_accepted": 0}, {"atoms": "Si6–F7", "group": "F", "length_ang": 1.584, "bond_order": 0.66, "charge": -0.57, "hydrogen_bonds_accepted": 0, "angle_from_the_leaving_atom": 112}, {"atoms": "Si6–F8", "group": "F", "length_ang": 1.582, "bond_order": 0.67, "charge": -0.57, "hydrogen_bonds_accepted": 0, "angle_from_the_leaving_atom": 111}, {"atoms": "Si6–F9", "group": "F", "length_ang": 1.584, "bond_order": 0.66, "charge": -0.57, "hydrogen_bonds_accepted": 0, "angle_from_the_leaving_atom": 112}], "highest_filled_eV": -11.769, "lowest_empty_eV": 0.443, "imaginary_modes_counted_as_real_per_cm": ["36i"]}, "etchant_with_its_waters": {"molecules": "NH₃ + 4 H₂O", "highest_filled_eV": -10.638, "imaginary_modes_counted_as_real_per_cm": ["34i"]}}, "mechanism": "associative: the centre takes a new group, and the bond breaks afterwards", "lowest_path_found": [{"point": "the reactants' complex", "molecules": "Si₂H₂O₄F₃⁻ + NH₄⁺ + 4 H₂O", "free_energy_at_25_C_kJ_per_mol": {"ωB97M-V": 5.2, "PBE0-D3(BJ)": -3.8, "r²SCAN-D4": -9.3, "LC-ωPBE-D3(BJ)": 0.8, "ωB97M-V in C-PCM": 11.9}, "energy_without_thermal_terms_by_ωB97M-V_kJ_per_mol": -68.8, "centre": "Si6", "centre's_charge": 2.13, "centre's_neighbours": [{"atoms": "Si6–O5", "group": "O(Si), which leaves", "length_ang": 1.573, "bond_order": 0.84, "charge": -1.02, "hydrogen_bonds_accepted": 0}, {"atoms": "Si6–F7", "group": "F", "length_ang": 1.587, "bond_order": 0.66, "charge": -0.57, "hydrogen_bonds_accepted": 0, "angle_from_the_leaving_atom": 111}, {"atoms": "Si6–F8", "group": "F", "length_ang": 1.588, "bond_order": 0.65, "charge": -0.57, "hydrogen_bonds_accepted": 0, "angle_from_the_leaving_atom": 113}, {"atoms": "Si6–F9", "group": "F", "length_ang": 1.589, "bond_order": 0.65, "charge": -0.57, "hydrogen_bonds_accepted": 0, "angle_from_the_leaving_atom": 114}]}, {"point": "saddle 1", "what": "Between the two ends of its descents, Si6–O14 forms.", "unstable_mode_per_cm": "55i", "that_mode_mostly_changes": ["Si6–O14"], "free_energy_at_25_C_kJ_per_mol": {"ωB97M-V": 14.7, "PBE0-D3(BJ)": 11.5, "r²SCAN-D4": 2.8, "LC-ωPBE-D3(BJ)": 13.7, "ωB97M-V in C-PCM": 20.8}, "energy_without_thermal_terms_by_ωB97M-V_kJ_per_mol": -57.6, "centre": "Si6", "centre's_charge": 2.1, "centre's_neighbours": [{"atoms": "Si6–O5", "group": "O(Si), which leaves", "length_ang": 1.58, "bond_order": 0.81, "charge": -1.02, "hydrogen_bonds_accepted": 0}, {"atoms": "Si6–F7", "group": "F", "length_ang": 1.612, "bond_order": 0.62, "charge": -0.58, "hydrogen_bonds_accepted": 0, "angle_from_the_leaving_atom": 107}, {"atoms": "Si6–F8", "group": "F", "length_ang": 1.59, "bond_order": 0.65, "charge": -0.57, "hydrogen_bonds_accepted": 0, "angle_from_the_leaving_atom": 118}, {"atoms": "Si6–F9", "group": "F", "length_ang": 1.589, "bond_order": 0.65, "charge": -0.57, "hydrogen_bonds_accepted": 0, "angle_from_the_leaving_atom": 115}, {"atoms": "Si6–O14", "group": "OH₂", "length_ang": 2.612, "bond_order": 0.12, "charge": -0.79, "hydrogen_bonds_accepted": 0, "angle_from_the_leaving_atom": 82}]}, {"point": "intermediate 1", "what": "an adduct", "molecules": "Si₂H₄O₅F₃⁻ + NH₄⁺ + 3 H₂O", "free_energy_at_25_C_kJ_per_mol": {"ωB97M-V": 11.8, "PBE0-D3(BJ)": 3.1, "r²SCAN-D4": -2.9, "LC-ωPBE-D3(BJ)": 5.0, "ωB97M-V in C-PCM": 17.3}, "energy_without_thermal_terms_by_ωB97M-V_kJ_per_mol": -74.6, "centre": "Si6", "centre's_charge": 2.04, "centre's_neighbours": [{"atoms": "Si6–O5", "group": "O(Si), which leaves", "length_ang": 1.619, "bond_order": 0.72, "charge": -1.03, "hydrogen_bonds_accepted": 0}, {"atoms": "Si6–F7", "group": "F", "length_ang": 1.672, "bond_order": 0.55, "charge": -0.63, "hydrogen_bonds_accepted": 0, "angle_from_the_leaving_atom": 95}, {"atoms": "Si6–F8", "group": "F", "length_ang": 1.631, "bond_order": 0.6, "charge": -0.6, "hydrogen_bonds_accepted": 0, "angle_from_the_leaving_atom": 119}, {"atoms": "Si6–F9", "group": "F", "length_ang": 1.63, "bond_order": 0.6, "charge": -0.6, "hydrogen_bonds_accepted": 0, "angle_from_the_leaving_atom": 118}, {"atoms": "Si6–O14", "group": "OH₂", "length_ang": 1.862, "bond_order": 0.43, "charge": -0.73, "hydrogen_bonds_accepted": 0, "angle_from_the_leaving_atom": 94}]}, {"point": "saddle 2", "what": "Between the two ends of its descents, H19 moves from O10 to O1 and H26 moves from O13 to O10.", "unstable_mode_per_cm": "789i", "that_mode_mostly_changes": ["O13–H26", "O10–H26", "O1–H19"], "free_energy_at_25_C_kJ_per_mol": {"ωB97M-V": 14.4, "PBE0-D3(BJ)": 2.3, "r²SCAN-D4": -7.2, "LC-ωPBE-D3(BJ)": 4.4, "ωB97M-V in C-PCM": 20.3}, "energy_without_thermal_terms_by_ωB97M-V_kJ_per_mol": -61.5, "centre": "Si6", "centre's_charge": 2.02, "centre's_neighbours": [{"atoms": "Si6–O5", "group": "O(Si), which leaves", "length_ang": 1.635, "bond_order": 0.69, "charge": -1.03, "hydrogen_bonds_accepted": 0}, {"atoms": "Si6–F7", "group": "F", "length_ang": 1.686, "bond_order": 0.54, "charge": -0.64, "hydrogen_bonds_accepted": 0, "angle_from_the_leaving_atom": 95}, {"atoms": "Si6–F8", "group": "F", "length_ang": 1.645, "bond_order": 0.58, "charge": -0.61, "hydrogen_bonds_accepted": 0, "angle_from_the_leaving_atom": 116}, {"atoms": "Si6–F9", "group": "F", "length_ang": 1.653, "bond_order": 0.57, "charge": -0.61, "hydrogen_bonds_accepted": 0, "angle_from_the_leaving_atom": 114}, {"atoms": "Si6–O13", "group": "OH", "length_ang": 1.779, "bond_order": 0.53, "charge": -0.81, "hydrogen_bonds_accepted": 1, "angle_from_the_leaving_atom": 98}], "other_changing_bonds": [{"atoms": "O1–H19", "length_ang": 1.361, "bond_order": 0.29}, {"atoms": "O10–H19", "length_ang": 1.095, "bond_order": 0.55}, {"atoms": "O10–H26", "length_ang": 1.184, "bond_order": 0.45}, {"atoms": "O13–H26", "length_ang": 1.234, "bond_order": 0.4}]}, {"point": "intermediate 2", "what": "an adduct", "molecules": "Si₂H₄O₅F₃⁻ + NH₄⁺ + 3 H₂O", "free_energy_at_25_C_kJ_per_mol": {"ωB97M-V": -50.0, "PBE0-D3(BJ)": -48.7, "r²SCAN-D4": -54.2, "LC-ωPBE-D3(BJ)": -51.8, "ωB97M-V in C-PCM": -45.5}, "energy_without_thermal_terms_by_ωB97M-V_kJ_per_mol": -134.1, "centre": "Si6", "centre's_charge": 2.0, "centre's_neighbours": [{"atoms": "Si6–O5", "group": "O(Si), which leaves", "length_ang": 1.645, "bond_order": 0.68, "charge": -1.03, "hydrogen_bonds_accepted": 0}, {"atoms": "Si6–F7", "group": "F", "length_ang": 1.638, "bond_order": 0.6, "charge": -0.6, "hydrogen_bonds_accepted": 0, "angle_from_the_leaving_atom": 118}, {"atoms": "Si6–F8", "group": "F", "length_ang": 1.705, "bond_order": 0.49, "charge": -0.64, "hydrogen_bonds_accepted": 1, "angle_from_the_leaving_atom": 91}, {"atoms": "Si6–F9", "group": "F", "length_ang": 1.734, "bond_order": 0.48, "charge": -0.62, "hydrogen_bonds_accepted": 1, "angle_from_the_leaving_atom": 93}, {"atoms": "Si6–O14", "group": "OH", "length_ang": 1.673, "bond_order": 0.69, "charge": -0.89, "hydrogen_bonds_accepted": 1, "angle_from_the_leaving_atom": 120}]}, {"point": "saddle 3", "what": "Between the two ends of its descents, Si6–O14 forms.", "unstable_mode_per_cm": "67i", "that_mode_mostly_changes": ["Si6–O14"], "free_energy_at_25_C_kJ_per_mol": {"ωB97M-V": -17.0, "PBE0-D3(BJ)": -11.0, "r²SCAN-D4": -19.8, "LC-ωPBE-D3(BJ)": -16.8, "ωB97M-V in C-PCM": -13.3}, "energy_without_thermal_terms_by_ωB97M-V_kJ_per_mol": -100.3, "centre": "Si6", "centre's_charge": 1.99, "centre's_neighbours": [{"atoms": "Si6–O5", "group": "O(Si), which leaves", "length_ang": 1.687, "bond_order": 0.62, "charge": -1.04, "hydrogen_bonds_accepted": 0}, {"atoms": "Si6–F7", "group": "F", "length_ang": 1.638, "bond_order": 0.58, "charge": -0.61, "hydrogen_bonds_accepted": 0, "angle_from_the_leaving_atom": 104}, {"atoms": "Si6–F8", "group": "F", "length_ang": 1.68, "bond_order": 0.55, "charge": -0.62, "hydrogen_bonds_accepted": 0, "angle_from_the_leaving_atom": 156}, {"atoms": "Si6–F9", "group": "F", "length_ang": 1.681, "bond_order": 0.55, "charge": -0.62, "hydrogen_bonds_accepted": 0, "angle_from_the_leaving_atom": 90}, {"atoms": "Si6–O12", "group": "OH", "length_ang": 1.731, "bond_order": 0.6, "charge": -0.86, "hydrogen_bonds_accepted": 2, "angle_from_the_leaving_atom": 87}, {"atoms": "Si6–O14", "group": "OH₂", "length_ang": 2.929, "bond_order": 0.06, "charge": -0.79, "hydrogen_bonds_accepted": 0, "angle_from_the_leaving_atom": 78}]}, {"point": "intermediate 3", "what": "an adduct", "molecules": "Si₂H₆O₆F₃⁻ + NH₄⁺ + 2 H₂O", "free_energy_at_25_C_kJ_per_mol": {"ωB97M-V": -25.4, "PBE0-D3(BJ)": -17.4, "r²SCAN-D4": -28.7, "LC-ωPBE-D3(BJ)": -27.4, "ωB97M-V in C-PCM": -20.6}, "energy_without_thermal_terms_by_ωB97M-V_kJ_per_mol": -115.6, "centre": "Si6", "centre's_charge": 1.95, "centre's_neighbours": [{"atoms": "Si6–O5", "group": "O(Si), which leaves", "length_ang": 1.717, "bond_order": 0.57, "charge": -1.04, "hydrogen_bonds_accepted": 0}, {"atoms": "Si6–F7", "group": "F", "length_ang": 1.679, "bond_order": 0.53, "charge": -0.64, "hydrogen_bonds_accepted": 0, "angle_from_the_leaving_atom": 96}, {"atoms": "Si6–F8", "group": "F", "length_ang": 1.697, "bond_order": 0.52, "charge": -0.64, "hydrogen_bonds_accepted": 0, "angle_from_the_leaving_atom": 171}, {"atoms": "Si6–F9", "group": "F", "length_ang": 1.7, "bond_order": 0.52, "charge": -0.64, "hydrogen_bonds_accepted": 0, "angle_from_the_leaving_atom": 92}, {"atoms": "Si6–O12", "group": "OH", "length_ang": 1.754, "bond_order": 0.55, "charge": -0.86, "hydrogen_bonds_accepted": 2, "angle_from_the_leaving_atom": 88}, {"atoms": "Si6–O14", "group": "OH₂", "length_ang": 2.043, "bond_order": 0.31, "charge": -0.69, "hydrogen_bonds_accepted": 0, "angle_from_the_leaving_atom": 88}]}, {"point": "saddle 4", "what": "Between the two ends of its descents, H22 moves from O12 to O5, H26 moves from O14 to O12 and H28 moves from O10 to O14.", "unstable_mode_per_cm": "579i", "that_mode_mostly_changes": ["O14–H26", "O12–H26"], "free_energy_at_25_C_kJ_per_mol": {"ωB97M-V": 14.8, "PBE0-D3(BJ)": 14.4, "r²SCAN-D4": -2.8, "LC-ωPBE-D3(BJ)": 7.0, "ωB97M-V in C-PCM": 26.3}, "energy_without_thermal_terms_by_ωB97M-V_kJ_per_mol": -70.5, "centre": "Si6", "centre's_charge": 1.92, "centre's_neighbours": [{"atoms": "Si6–O5", "group": "O(Si), which leaves", "length_ang": 1.824, "bond_order": 0.47, "charge": -1.0, "hydrogen_bonds_accepted": 1}, {"atoms": "Si6–F7", "group": "F", "length_ang": 1.709, "bond_order": 0.49, "charge": -0.66, "hydrogen_bonds_accepted": 0, "angle_from_the_leaving_atom": 89}, {"atoms": "Si6–F8", "group": "F", "length_ang": 1.718, "bond_order": 0.5, "charge": -0.66, "hydrogen_bonds_accepted": 0, "angle_from_the_leaving_atom": 175}, {"atoms": "Si6–F9", "group": "F", "length_ang": 1.712, "bond_order": 0.48, "charge": -0.65, "hydrogen_bonds_accepted": 0, "angle_from_the_leaving_atom": 90}, {"atoms": "Si6–O10", "group": "OH", "length_ang": 1.809, "bond_order": 0.5, "charge": -0.82, "hydrogen_bonds_accepted": 2, "angle_from_the_leaving_atom": 87}, {"atoms": "Si6–O13", "group": "OH", "length_ang": 1.766, "bond_order": 0.57, "charge": -0.9, "hydrogen_bonds_accepted": 1, "angle_from_the_leaving_atom": 93}], "other_changing_bonds": [{"atoms": "O5–H22", "length_ang": 1.537, "bond_order": 0.17}, {"atoms": "O10–H28", "length_ang": 1.52, "bond_order": 0.2}, {"atoms": "O12–H22", "length_ang": 1.029, "bond_order": 0.65}, {"atoms": "O12–H26", "length_ang": 1.178, "bond_order": 0.45}, {"atoms": "O14–H26", "length_ang": 1.241, "bond_order": 0.39}, {"atoms": "O14–H28", "length_ang": 1.034, "bond_order": 0.64}]}, {"point": "intermediate 4", "what": "an adduct", "molecules": "Si₂H₆O₆F₃⁻ + NH₄⁺ + 2 H₂O", "free_energy_at_25_C_kJ_per_mol": {"ωB97M-V": 3.6, "PBE0-D3(BJ)": 8.1, "r²SCAN-D4": -5.0, "LC-ωPBE-D3(BJ)": -0.1, "ωB97M-V in C-PCM": 8.1}, "energy_without_thermal_terms_by_ωB97M-V_kJ_per_mol": -84.9, "centre": "Si6", "centre's_charge": 1.94, "centre's_neighbours": [{"atoms": "Si6–O5", "group": "OH(Si), which leaves", "length_ang": 2.005, "bond_order": 0.32, "charge": -0.86, "hydrogen_bonds_accepted": 0}, {"atoms": "Si6–F7", "group": "F", "length_ang": 1.692, "bond_order": 0.51, "charge": -0.65, "hydrogen_bonds_accepted": 0, "angle_from_the_leaving_atom": 86}, {"atoms": "Si6–F8", "group": "F", "length_ang": 1.683, "bond_order": 0.53, "charge": -0.64, "hydrogen_bonds_accepted": 0, "angle_from_the_leaving_atom": 176}, {"atoms": "Si6–F9", "group": "F", "length_ang": 1.694, "bond_order": 0.5, "charge": -0.64, "hydrogen_bonds_accepted": 0, "angle_from_the_leaving_atom": 85}, {"atoms": "Si6–O10", "group": "OH", "length_ang": 1.769, "bond_order": 0.55, "charge": -0.84, "hydrogen_bonds_accepted": 2, "angle_from_the_leaving_atom": 84}, {"atoms": "Si6–O13", "group": "OH", "length_ang": 1.748, "bond_order": 0.59, "charge": -0.89, "hydrogen_bonds_accepted": 1, "angle_from_the_leaving_atom": 89}]}, {"point": "saddle 5", "what": "Between the two ends of its descents, Si6–O5 breaks.", "unstable_mode_per_cm": "50i", "that_mode_mostly_changes": ["O5–Si6"], "free_energy_at_25_C_kJ_per_mol": {"ωB97M-V": 7.1, "PBE0-D3(BJ)": 13.4, "r²SCAN-D4": 4.0, "LC-ωPBE-D3(BJ)": 8.7, "ωB97M-V in C-PCM": 15.9}, "energy_without_thermal_terms_by_ωB97M-V_kJ_per_mol": -80.8, "centre": "Si6", "centre's_charge": 1.97, "centre's_neighbours": [{"atoms": "Si6–O5", "group": "OH(Si), which leaves", "length_ang": 2.442, "bond_order": 0.15, "charge": -0.88, "hydrogen_bonds_accepted": 0}, {"atoms": "Si6–F7", "group": "F", "length_ang": 1.671, "bond_order": 0.55, "charge": -0.63, "hydrogen_bonds_accepted": 0, "angle_from_the_leaving_atom": 78}, {"atoms": "Si6–F8", "group": "F", "length_ang": 1.654, "bond_order": 0.56, "charge": -0.62, "hydrogen_bonds_accepted": 0, "angle_from_the_leaving_atom": 175}, {"atoms": "Si6–F9", "group": "F", "length_ang": 1.693, "bond_order": 0.52, "charge": -0.62, "hydrogen_bonds_accepted": 1, "angle_from_the_leaving_atom": 82}, {"atoms": "Si6–O13", "group": "OH", "length_ang": 1.739, "bond_order": 0.59, "charge": -0.9, "hydrogen_bonds_accepted": 1, "angle_from_the_leaving_atom": 84}, {"atoms": "Si6–O14", "group": "OH", "length_ang": 1.723, "bond_order": 0.61, "charge": -0.88, "hydrogen_bonds_accepted": 1, "angle_from_the_leaving_atom": 84}]}, {"point": "the products' complex", "molecules": "SiH₂O₂F₃⁻ + SiH₄O₄ + NH₄⁺ + 2 H₂O", "free_energy_at_25_C_kJ_per_mol": {"ωB97M-V": -42.2, "PBE0-D3(BJ)": -43.5, "r²SCAN-D4": -48.6, "LC-ωPBE-D3(BJ)": -45.2, "ωB97M-V in C-PCM": -34.3}, "energy_without_thermal_terms_by_ωB97M-V_kJ_per_mol": -126.1, "centre": "Si6", "centre's_charge": 2.01, "centre's_neighbours": [{"atoms": "Si6–O5", "group": "OH(Si), which leaves", "length_ang": 4.918, "bond_order": 0, "charge": -0.95, "hydrogen_bonds_accepted": 0}, {"atoms": "Si6–F7", "group": "F", "length_ang": 1.635, "bond_order": 0.6, "charge": -0.6, "hydrogen_bonds_accepted": 0}, {"atoms": "Si6–F8", "group": "F", "length_ang": 1.713, "bond_order": 0.47, "charge": -0.61, "hydrogen_bonds_accepted": 1}, {"atoms": "Si6–F9", "group": "F", "length_ang": 1.699, "bond_order": 0.52, "charge": -0.65, "hydrogen_bonds_accepted": 0}, {"atoms": "Si6–O10", "group": "OH", "length_ang": 1.68, "bond_order": 0.66, "charge": -0.86, "hydrogen_bonds_accepted": 2}, {"atoms": "Si6–O13", "group": "OH", "length_ang": 1.67, "bond_order": 0.69, "charge": -0.88, "hydrogen_bonds_accepted": 1}]}], "barrier": {"at_25_C_kJ_per_mol": {"ωB97M-V": 64.8, "PBE0-D3(BJ)": 63.1, "r²SCAN-D4": 58.2, "LC-ωPBE-D3(BJ)": 60.5, "ωB97M-V in C-PCM": 71.8}, "range_over_the_methods_kJ_per_mol": 13.6, "that_range_as_percent_of_ωB97M-V's_barrier": 21, "by_ωB97M-V_it_runs": "from intermediate 2 to saddle 4", "its_parts_by_ωB97M-V_kJ_per_mol": {"energy_in_a_vacuum": 131.1, "the_continuum": -67.5, "zero_point_energy": -7.9, "thermal_enthalpy": -7.4, "minus_T_times_entropy": 16.4}, "the_same_rise_by_the_structures'_B3LYP-D4_kJ_per_mol": 67.5}, "rates": [{"celsius": 25, "barrier_by_ωB97M-V_kJ_per_mol": 64.8, "log10_of_the_rate_per_second_with_1_mol_per_L_of_etchant": {"ωB97M-V": 1.4, "PBE0-D3(BJ)": 1.7, "r²SCAN-D4": 2.6, "LC-ωPBE-D3(BJ)": 2.2, "ωB97M-V in C-PCM": 0.2}, "log10_of_the_dilute_rate_constant_from_the_separate_reactants_by_ωB97M-V_L_per_mol_s": "so high that the reactants' meeting would limit it"}, {"celsius": 80, "barrier_by_ωB97M-V_kJ_per_mol": 67.4, "log10_of_the_rate_per_second_with_1_mol_per_L_of_etchant": {"ωB97M-V": 2.9, "PBE0-D3(BJ)": 3.1, "r²SCAN-D4": 4.1, "LC-ωPBE-D3(BJ)": 3.7, "ωB97M-V in C-PCM": 1.9}}], "another_path": {"mechanism": "associative: the centre takes a new group, and the bond breaks afterwards", "points": ["the reactants' complex", "saddle 1", "intermediate 1", "saddle 2", "intermediate 2", "saddle 3", "intermediate 3", {"point": "saddle 6", "what": "Between the two ends of its descents, Si6–O5 breaks, H22 moves from O12 to O5 and H26 moves from O10 to O12.", "unstable_mode_per_cm": "526i", "that_mode_mostly_changes": ["O5–H22", "O12–H22"], "free_energy_at_25_C_kJ_per_mol": {"ωB97M-V": 20.2, "PBE0-D3(BJ)": 22.3, "r²SCAN-D4": 9.9, "LC-ωPBE-D3(BJ)": 15.4, "ωB97M-V in C-PCM": 27.7}, "energy_without_thermal_terms_by_ωB97M-V_kJ_per_mol": -61.3, "centre": "Si6", "centre's_charge": 1.93, "centre's_neighbours": [{"atoms": "Si6–O5", "group": "O(Si), which leaves", "length_ang": 1.933, "bond_order": 0.38, "charge": -0.94, "hydrogen_bonds_accepted": 1}, {"atoms": "Si6–F7", "group": "F", "length_ang": 1.706, "bond_order": 0.51, "charge": -0.65, "hydrogen_bonds_accepted": 0, "angle_from_the_leaving_atom": 87}, {"atoms": "Si6–F8", "group": "F", "length_ang": 1.721, "bond_order": 0.48, "charge": -0.62, "hydrogen_bonds_accepted": 1, "angle_from_the_leaving_atom": 86}, {"atoms": "Si6–F9", "group": "F", "length_ang": 1.702, "bond_order": 0.51, "charge": -0.65, "hydrogen_bonds_accepted": 0, "angle_from_the_leaving_atom": 176}, {"atoms": "Si6–O10", "group": "OH", "length_ang": 1.764, "bond_order": 0.56, "charge": -0.91, "hydrogen_bonds_accepted": 1, "angle_from_the_leaving_atom": 90}, {"atoms": "Si6–O13", "group": "OH", "length_ang": 1.745, "bond_order": 0.57, "charge": -0.9, "hydrogen_bonds_accepted": 1, "angle_from_the_leaving_atom": 89}], "other_changing_bonds": [{"atoms": "O5–H22", "length_ang": 1.25, "bond_order": 0.37}, {"atoms": "O10–H26", "length_ang": 1.663, "bond_order": 0.14}, {"atoms": "O12–H22", "length_ang": 1.168, "bond_order": 0.46}]}, "the products' complex"], "barrier_at_25_C_kJ_per_mol": {"ωB97M-V": 70.3, "PBE0-D3(BJ)": 71.0, "r²SCAN-D4": 64.1, "LC-ωPBE-D3(BJ)": 67.2, "ωB97M-V in C-PCM": 73.2}}, "net_reaction": {"about": "That bond's reaction with the neutral reagent, between separate molecules in the continuum with no explicit water, each at 1 mol/L but for water, which is pure. Against eight measured equilibria, ωB97M-V's net reactions are 28 kJ/mol (109%) too favourable for the four in which HF replaces a borate's OH, and 6 (47%) off on average for the rest.", "smiles": "O + O[Si](O)(O)O[Si](F)(F)F >> O[Si](F)(F)F + O[Si](O)(O)O", "free_energy_at_25_C_kJ_per_mol": {"ωB97M-V": -0.7, "PBE0-D3(BJ)": -0.2, "r²SCAN-D4": -0.9, "LC-ωPBE-D3(BJ)": 1.0, "CCSD(T)": 1.4, "ωB97M-V in C-PCM": 0.6}, "energy_without_thermal_terms_by_ωB97M-V_kJ_per_mol": 16.5}, "other_saddles_or_held_points": {"about": "These are the structures' own B3LYP-D4 energies, with no thermal terms, above the reactants' complex. None is on the paths above.", "list": [{"between": ["the reactants' complex", "intermediate 2"], "is_a_saddle": true, "energy_kJ_per_mol": 8.6, "changing_bonds_ang": ["Si–O 2.25"]}, {"between": ["intermediate 4", "an adduct"], "is_a_saddle": true, "energy_kJ_per_mol": 16.0, "changing_bonds_ang": ["O–H 1.28", "O–H 1.15"]}, {"between": ["intermediate 2", "an adduct"], "is_a_saddle": true, "energy_kJ_per_mol": 17.3, "changing_bonds_ang": ["O–H 1.15", "O–H 1.28"]}, {"between": ["the products' complex", "an adduct"], "is_a_saddle": true, "energy_kJ_per_mol": 21.9, "changing_bonds_ang": ["O–H 1.46", "O–Si 2.25", "O–H 1.05"]}]}, "starts_in_the_search": 9744, "series": ["Si–OSi(OH)₃, with OH or F on the centre, in which what changes is the number of F groups on the centre", "SiF–OSi(OH)₃, with F or OSi(OH)₃ on the centre, in which what changes is the number of OSi(OH)₃ groups on the centre", "SiF₃ bound to another Si through O, in which what changes is the group that leaves", "SiF₃ bound to a glass's dopant through O, in which what changes is the group that leaves", "MF₃–OM(OH)₃, in which what changes is the element M", "MF₃–OSi(OH)₃, in which what changes is the element M", "SiF₃–OSi(OH)₃ with each etchant"], "structures_ang": {"the separate cluster": ["O -0.281 1.280 1.276", "Si -0.908 -0.029 0.536", "O -2.305 0.234 -0.246", "O -1.263 -1.268 1.523", "O 0.275 -0.456 -0.522", "Si 1.671 -0.263 -1.237", "F 1.926 1.240 -1.670", "F 1.758 -1.148 -2.545", "F 2.882 -0.685 -0.307", "H -0.795 1.749 1.951", "H -2.367 0.950 -0.896", "H -0.592 -1.604 2.136"], "the reactants' complex": ["O -0.534 -0.048 2.513", "Si -0.015 -0.686 1.103", "O -0.633 -0.033 -0.211", "O -0.226 -2.300 1.268", "O 1.655 -0.439 1.036", "Si 2.882 -0.079 0.120", "F 4.115 0.416 0.988", "F 3.408 -1.313 -0.730", "F 2.581 1.076 -0.929", "O -0.210 2.606 -0.354", "N -3.183 0.457 -0.602", "O 0.738 -3.489 -0.992", "O -0.661 2.664 2.354", "O 0.173 -1.233 -2.447", "H -0.595 0.943 2.539", "H 0.065 3.100 2.825", "H 0.104 -2.834 0.500", "H 0.715 2.754 -0.603", "H -0.327 1.614 -0.374", "H -3.270 1.376 -1.048", "H -2.134 0.227 -0.427", "H -3.608 -0.249 -1.213", "H 1.696 -3.616 -0.915", "H 0.629 -2.721 -1.608", "H -3.693 0.473 0.288", "H -0.449 2.773 1.392", "H -0.132 -0.712 -1.649", "H 0.908 -0.727 -2.822"], "saddle 1": ["O 0.147 2.306 1.550", "Si 0.256 0.712 1.166", "O -0.912 0.291 0.176", "O 0.322 -0.126 2.576", "O 1.730 0.477 0.422", "Si 2.635 -0.324 -0.596", "F 3.171 -1.624 0.193", "F 1.938 -1.007 -1.851", "F 4.003 0.385 -0.983", "O -0.784 1.211 -2.311", "N -3.474 0.713 0.540", "O 0.741 -2.745 1.874", "O -0.835 -2.338 -0.344", "O 1.922 1.632 -2.172", "H 0.766 2.667 2.201", "H -0.343 -2.456 -1.170", "H 0.485 -1.096 2.459", "H -0.866 0.837 -1.385", "H -0.976 0.468 -2.902", "H -2.407 0.542 0.413", "H -3.764 0.456 1.490", "H -4.007 0.149 -0.131", "H 0.201 -2.715 1.044", "H 1.660 -2.783 1.566", "H -3.694 1.703 0.385", "H -0.895 -1.350 -0.216", "H 2.037 2.478 -1.715", "H 0.942 1.534 -2.276"], "intermediate 1": ["O -0.570 -1.955 0.287", "Si -1.402 -1.072 -0.728", "O -0.616 -0.791 -2.174", "O -2.847 -1.812 -1.049", "O -1.718 0.456 -0.238", "Si -1.669 1.794 0.671", "F -3.045 2.481 0.014", "F -0.777 3.058 0.153", "F -2.372 1.748 2.141", "O 2.018 1.156 0.070", "N 2.076 -1.706 0.171", "O -0.373 -1.017 2.704", "O 1.048 1.368 -2.416", "O -0.120 1.291 1.574", "H 0.723 1.264 1.019", "H -0.320 -1.562 -2.680", "H -3.452 -1.361 -1.656", "H 0.496 2.154 -2.546", "H 1.716 1.321 -0.867", "H 2.523 -2.117 0.996", "H 2.480 -2.130 -0.670", "H 1.010 -1.869 0.201", "H -0.463 -1.483 1.809", "H 0.446 -1.353 3.098", "H 2.725 1.794 0.249", "H 0.415 0.610 -2.387", "H 2.243 -0.680 0.157", "H -0.175 0.416 2.096"], "saddle 2": ["O -1.515 -1.266 0.915", "Si -0.481 -0.407 1.764", "O 1.058 -1.046 1.768", "O -1.025 -0.304 3.321", "O -0.203 1.101 1.210", "Si -0.331 2.319 0.127", "F 0.252 3.503 1.177", "F -1.774 3.109 0.116", "F 1.026 2.545 -0.789", "O -2.858 -0.070 -0.746", "N 2.708 0.047 -0.245", "O 0.760 -0.483 -2.188", "O -0.980 1.365 -1.227", "O -0.440 -2.634 -1.114", "H -0.833 -2.186 -0.310", "H 1.165 -1.981 1.999", "H -0.485 0.199 3.949", "H -3.593 0.414 -0.338", "H -2.344 -0.635 0.038", "H 2.232 -0.366 0.587", "H 3.633 -0.376 -0.368", "H 2.812 1.060 -0.121", "H 0.348 -1.334 -1.870", "H 0.901 -0.584 -3.141", "H -0.327 0.748 -1.649", "H -1.994 0.692 -1.021", "H 2.107 -0.139 -1.081", "H 0.182 -3.289 -0.765"], "intermediate 2": ["O -2.136 -0.234 1.346", "Si -0.521 -0.473 1.584", "O -0.058 -1.953 1.092", "O -0.180 -0.326 3.169", "O 0.134 0.725 0.712", "Si 1.423 1.316 -0.122", "F 2.237 2.578 0.529", "F 0.424 2.425 -0.947", "F 2.535 0.259 0.685", "O -0.427 -0.379 -2.789", "N -2.162 1.217 -1.194", "O 2.513 -0.052 3.410", "O -0.636 -2.725 -1.400", "O 1.843 0.649 -1.599", "H -2.765 -0.906 1.648", "H -0.276 -2.241 0.163", "H 0.783 -0.228 3.391", "H -0.413 -0.372 -3.758", "H 0.435 0.006 -2.498", "H -1.696 0.574 -1.870", "H -3.014 1.614 -1.602", "H -2.383 0.704 -0.321", "H 2.682 0.114 2.459", "H 2.791 0.761 3.860", "H -1.482 1.961 -0.978", "H -1.553 -3.033 -1.465", "H 2.497 -0.063 -1.537", "H -0.595 -1.916 -1.968"], "saddle 3": ["O -0.776 1.543 2.060", "Si -1.678 0.578 1.071", "O -1.917 -0.912 1.687", "O -3.147 1.303 0.960", "O -0.846 0.467 -0.301", "Si -0.226 1.371 -1.584", "F -1.283 1.085 -2.802", "F 0.853 2.399 -2.359", "F -0.958 2.757 -0.976", "O 0.001 -2.652 0.959", "N 2.093 -0.748 0.542", "O 0.906 0.087 -1.836", "O -0.026 -2.495 -1.741", "O 1.522 2.150 0.634", "H -1.083 1.739 2.957", "H -1.236 -1.604 1.476", "H -3.885 0.790 0.600", "H 0.043 -3.558 1.298", "H -0.068 -2.721 -0.031", "H 3.036 -1.141 0.464", "H 2.118 0.087 1.139", "H 1.444 -1.463 0.926", "H 1.557 0.270 -2.530", "H 1.736 -0.455 -0.399", "H -0.907 -2.523 -2.143", "H 0.271 -1.557 -1.836", "H 0.762 2.110 1.253", "H 1.697 3.094 0.512"], "intermediate 3": ["O -0.569 2.045 2.736", "Si -0.825 0.890 1.597", "O -1.004 -0.464 2.486", "O -2.187 1.249 0.715", "O 0.319 0.736 0.492", "Si 0.955 1.503 -0.906", "F 2.541 1.564 -0.356", "F 1.333 2.221 -2.397", "F 0.596 3.044 -0.283", "O -0.638 -2.647 0.941", "N 2.019 -1.766 0.372", "O 1.109 -0.088 -1.628", "O -1.075 -1.701 -1.538", "O -0.951 1.557 -1.639", "H -0.427 2.951 2.422", "H -0.930 -1.320 1.993", "H -2.997 1.548 1.154", "H -1.011 -3.526 1.104", "H -0.909 -2.384 0.019", "H 2.402 -1.184 1.124", "H 1.149 -2.230 0.704", "H 2.711 -2.470 0.101", "H 1.520 -0.073 -2.504", "H 1.768 -1.152 -0.446", "H -0.304 -1.078 -1.609", "H -1.858 -1.132 -1.591", "H -1.118 2.363 -2.153", "H -1.618 1.544 -0.908"], "saddle 4": ["O 0.719 2.328 -2.085", "Si 0.921 0.743 -1.737", "O -0.011 -0.248 -2.670", "O 2.463 0.279 -2.072", "O 0.525 0.474 -0.190", "Si -0.758 1.287 0.821", "F 0.354 1.366 2.116", "F -2.002 1.913 1.827", "F -1.837 1.216 -0.506", "O -1.272 -0.373 1.323", "N -1.788 -1.728 -1.011", "O 2.154 -1.017 1.107", "O -0.289 2.900 0.273", "O 0.391 -1.922 2.475", "H -2.772 -1.625 -1.278", "H 0.221 -0.401 -3.597", "H 3.183 0.859 -1.785", "H -2.082 -0.317 1.851", "H 0.382 3.287 0.851", "H -1.620 -1.248 -0.084", "H -1.187 -1.278 -1.730", "H 1.558 -0.364 0.579", "H 2.774 -0.482 1.629", "H -1.563 -2.725 -0.944", "H 0.318 2.772 -1.278", "H 1.373 -1.527 1.826", "H 0.188 -2.839 2.231", "H -0.344 -1.328 2.056"], "intermediate 4": ["O 2.611 0.677 -1.891", "Si 1.032 1.011 -1.651", "O 0.707 2.594 -1.757", "O 0.209 0.071 -2.709", "O 0.546 0.511 -0.145", "Si -0.988 1.228 0.928", "F 0.062 1.150 2.253", "F -2.311 1.725 1.841", "F -1.825 1.263 -0.545", "O -1.406 -0.478 1.134", "N -1.406 -1.805 -1.260", "O 2.064 -1.187 0.986", "O -0.441 2.847 0.563", "O 0.139 -2.117 2.602", "H -2.362 -1.939 -1.604", "H 0.240 2.906 -0.919", "H 0.475 0.018 -3.640", "H -2.301 -0.564 1.496", "H 0.178 3.183 1.226", "H -1.427 -1.323 -0.317", "H -0.876 -1.215 -1.927", "H 1.161 -0.162 0.344", "H 2.764 -0.759 1.502", "H -0.951 -2.720 -1.176", "H 3.279 1.256 -1.493", "H 1.465 -1.623 1.652", "H -0.151 -3.021 2.407", "H -0.485 -1.526 2.099"], "saddle 5": ["O 0.025 -2.589 -0.396", "Si -0.120 -1.451 -1.552", "O 1.220 -1.251 -2.460", "O -1.369 -2.008 -2.457", "O -0.407 0.035 -0.909", "Si 1.240 1.781 -0.457", "F 0.061 2.611 -1.302", "F 2.248 3.058 -0.161", "F 0.289 1.993 0.927", "O -2.885 0.324 0.167", "N -1.229 0.279 2.507", "O 0.933 -1.404 1.847", "O 1.917 1.279 -1.978", "O 2.056 0.538 0.414", "H 1.413 -0.654 1.391", "H 2.886 1.245 -1.971", "H -1.532 -1.584 -3.313", "H -3.351 1.161 0.009", "H -3.488 -0.368 -0.146", "H -1.991 0.148 1.815", "H -0.737 1.148 2.255", "H -1.606 0.330 3.457", "H 0.394 -2.280 0.472", "H 1.570 -1.811 2.453", "H -1.302 0.215 -0.528", "H 1.574 -0.320 -2.401", "H -0.533 -0.493 2.422", "H 2.723 0.067 -0.105"], "the products' complex": ["O -0.144 -4.170 0.434", "Si -0.475 -2.580 0.245", "O 0.845 -1.795 -0.357", "O -1.727 -2.418 -0.788", "O -0.788 -2.066 1.757", "Si -1.230 1.401 -1.703", "F -0.787 2.026 -3.148", "F 0.111 0.338 -1.786", "F -2.541 2.480 -1.631", "O -0.560 2.050 -0.305", "N 2.234 1.920 0.139", "O -0.547 0.583 2.127", "O -2.241 0.072 -1.672", "O 2.667 -0.584 1.326", "H 1.210 2.019 -0.032", "H 0.661 -1.023 -0.937", "H -1.936 -1.514 -1.137", "H -1.029 2.827 0.037", "H -3.185 0.285 -1.605", "H 2.735 1.949 -0.755", "H 2.424 1.003 0.619", "H -0.720 -1.086 1.923", "H -1.305 0.950 2.607", "H 2.562 2.693 0.728", "H -0.022 -4.712 -0.359", "H -0.544 1.055 1.266", "H 2.030 -1.104 0.782", "H 2.301 -0.601 2.223"], "saddle 6": ["O 1.774 -1.626 1.013", "Si 0.891 -0.597 1.945", "O 1.981 0.415 2.630", "O 0.071 -1.361 3.135", "O -0.113 0.160 0.915", "Si -2.024 0.056 0.651", "F -2.184 0.705 2.221", "F -1.915 -1.520 1.334", "F -3.716 -0.087 0.527", "O -2.000 1.674 -0.052", "N 0.733 -1.477 -1.660", "O 0.501 1.996 -0.502", "O -1.736 -0.636 -0.925", "O 1.564 1.074 -2.791", "H 0.722 -2.298 -2.272", "H 1.670 1.058 3.285", "H -0.815 -1.645 2.833", "H -2.319 2.342 0.570", "H -2.059 -0.059 -1.630", "H 1.266 -1.683 -0.798", "H 1.167 -0.677 -2.152", "H 0.353 1.068 0.192", "H 0.856 1.697 -1.385", "H -0.254 -1.198 -1.385", "H 2.464 -2.176 1.413", "H -0.494 2.139 -0.582", "H 1.123 1.328 -3.618", "H 2.494 1.328 -2.911"]}, "run_times": ["search by a learned potential (OrbMol-v2) plus a model of solvation (28 atoms): 586 s on 32 vCPUs (Intel Xeon).", "convergence of saddles, with the descents to their ends, by B3LYP-D4 in C-PCM water, in PySCF, 11 runs (28 atoms): 250 to 1,572 s each on 16 vCPUs (AMD EPYC, Intel Xeon).", "relaxation of the lowest candidates by B3LYP-D4 in C-PCM water, in PySCF, 6 runs (28 atoms): 428 to 813 s each on 16 vCPUs (AMD EPYC, Intel Xeon).", "vibrations by B3LYP-D4 in C-PCM water, in PySCF, 12 runs (28 atoms): 447 to 899 s each on 32 vCPUs (AMD EPYC, Intel Xeon).", "def2-TZVPD single points in PySCF, in four functionals in SMD water, and in ωB97M-V also in C-PCM and a vacuum, 15 runs (28 atoms): 554 to 835 s each on 8 vCPUs (AMD EPYC, Intel Xeon).", "search by a learned potential (OrbMol-v2) plus a model of solvation, 2 runs (12 to 16 atoms): 83 to 433 s each on 16 vCPUs (AMD EPYC, Intel Xeon).", "relaxation of the lowest candidates by B3LYP-D4 in C-PCM water, in PySCF, 5 runs (3 to 16 atoms): 16 to 435 s each on 4 vCPUs (AMD EPYC).", "vibrations by B3LYP-D4 in C-PCM water, in PySCF (12 atoms): 113 s on 16 vCPUs (AMD EPYC).", "vibrations by B3LYP-D4 in C-PCM water, in PySCF, 4 runs (3 to 16 atoms): 7 to 267 s each on 4 vCPUs (AMD EPYC).", "search by a learned potential (OrbMol-v2) plus a model of solvation, 3 runs (3 to 9 atoms): 10 to 208 s each on 4 vCPUs (AMD EPYC).", "def2-TZVPD single points in PySCF, in four functionals in SMD water, and in ωB97M-V also in C-PCM and a vacuum, 5 runs (3 to 16 atoms): 18 to 238 s each on 4 vCPUs (AMD EPYC, Intel Xeon)."]}